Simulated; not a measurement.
{"formula": "NbMn2Pt9", "space_group": "P4/mmm", "property": "relaxed structure and formation energy", "method": {"name": "r²SCAN", "program": "our DFT code", "known_error": "On magnetic metals in our tests, it missed measured formation enthalpies by 0.08 eV per atom and volumes by 2% on average. Its competing phases and elements may have used any of our builds. Put on one zero, their energies agreed within 0.13 meV per atom in nine of ten, but about one magnetic run in fifty ended in another state."}, "notes": ["A learned potential took the relaxation's first steps, and DFT finished it. No distortion of lower symmetry was looked for, except any that an order of spins or orbitals brings, so the crystal may be unstable against one.", "The values with spin–orbit coupling rest on a further run, with no atom moved and the spins started along c. All the others leave it out. In our tests on six compounds, our DFT code and VASP differed by 0.01 eV per atom on average in the coupling's effect on the formation energy.", "The hull is built from a list of measured and predicted phases of these elements, in the same method. Most of those were relaxed by a learned potential and then loosely by DFT, which in a few left the potential's cell as it was.", "In our tests the cohesive energies of 22 transition metals missed by 0.4 eV per atom on average, and a compound carries its elements' errors in proportion.", "The states at the Fermi level are averaged over about 0.1 eV.", "A label such as Pt1 counts that element's sites, in the structure's order.", "The formation energy is relative to bcc Nb, antiferromagnetic δ-Mn (lower in r²SCAN than its usual form) and fcc Pt.", "Our list of phases has no other structure of this formula, so none was compared.", "r²SCAN can give a metal moments that are too large, or that the real one lacks, and can choose the wrong order."], "caution": "Some of these results are doubtful; see the notes after them.", "values": {"formation_energy_eV_per_atom": -0.599, "energy_above_hull_meV_per_atom": 7, "cohesive_energy_eV_per_atom": 5.93, "band_gap_eV": 0.0, "states_at_fermi_level_per_eV_per_atom": 0.71, "unenhanced_sommerfeld_coefficient_mJ_per_K2_per_mol_of_atoms": 1.68, "density_g_per_cm3": 17.8, "volume_Å3_per_atom": 15.23, "magnetic_order": "ferromagnetic", "kind_of_order_is_decided_in_this_method": false, "net_moment_μB_per_formula_unit": 9.89, "formation_energy_with_spin_orbit_eV_per_atom": -0.576, "band_gap_with_spin_orbit_eV": 0.0, "states_at_fermi_level_with_spin_orbit_per_eV_per_atom": 0.73, "dimensions_of_bonding": 3, "is_polar": false, "nearest_neighbours_Å": {"Mn–Pt": 2.74, "Nb–Pt": 2.77, "Pt–Pt": 2.77}, "neighbours": {"Nb": "12 Pt (8 at 2.77 and 4 at 2.78 Å) [cuboctahedron]", "Mn": "12 Pt (4 at 2.74, 4 at 2.78 and 4 at 2.83 Å) [cuboctahedron]", "Pt1": "8 Pt at 2.77 Å and 4 Nb at 2.78 Å [cuboctahedron]", "Pt2": "4 Mn at 2.74 Å and 8 Pt at 2.78 Å [cuboctahedron]", "Pt3": "4 Mn at 2.78 Å and 8 Pt (4 at 2.78 and 4 at 2.79 Å) [cuboctahedron]", "Pt4": "2 Nb at 2.77 Å, 8 Pt (2 at 2.77, 4 at 2.78 and 2 at 2.79 Å) and 2 Mn at 2.83 Å [cuboctahedron]"}, "shortest_distances_of_other_pairs_Å": {"Mn–Mn": 3.81, "Nb–Nb": 3.94, "Nb–Mn": 3.99}, "lowest_mixture_of_other_formulas": [{"formula": "NbMnPt6", "space_group": "P4/mmm", "share_of_atoms": 0.667, "formation_energy_eV_per_atom": -0.651, "structure_is_from": "Alexandria"}, {"formula": "MnPt3", "space_group": "Pm-3m", "share_of_atoms": 0.333, "formation_energy_eV_per_atom": -0.515, "structure_is_from": "the Materials Project"}], "energy_above_that_mixture_meV_per_atom": 7}, "structure": {"cell": {"a": 3.936, "c": 11.796}, "sites": [["Nb", "1a", 0, 0, 0], ["Mn", "2g", 0, 0, 0.3384], ["Pt", "1c", 0.5, 0.5, 0], ["Pt", "2e", 0, 0.5, 0.5], ["Pt", "2h", 0.5, 0.5, 0.333], ["Pt", "4i", 0, 0.5, 0.1654]], "relaxed_in": "r²SCAN", "before_relaxation": {"source": "a calculated one from the Alexandria database", "space_group": "P4/mmm", "cell": {"a": 3.96, "c": 11.867}, "sites": [["Nb", "1a", 0, 0, 0], ["Mn", "2g", 0, 0, 0.3386], ["Pt", "1c", 0.5, 0.5, 0], ["Pt", "2e", 0, 0.5, 0.5], ["Pt", "2h", 0.5, 0.5, 0.3335], ["Pt", "4i", 0, 0.5, 0.1664]]}}, "notes_on_the_results": {"notes": ["The relaxed crystal is itself among the listed phases, one from Alexandria.", "The magnetic order is undecided, since the lowest states are too close to rank with confidence."]}, "run_times": {"relaxation_and_ground_state": ["The learned potential PET-OMat, first guess at the structure, which DFT may not use (12 atoms): 9 s on 4 vCPUs (Intel Xeon).", "Our DFT code, r²SCAN single point, 3 runs (12 atoms, spin-polarised): from 18 s (50 k-points) to 39 s (256 k-points, light settings) on 4 vCPUs (AMD EPYC), summing to 88 s.", "Our DFT code, r²SCAN single point, 14 runs (spin-polarised): from 14 s (24 atoms, 128 k-points, light settings) to 58 s (24 atoms, 324 k-points) on 16 vCPUs, summing to 5.7 min.", "Our DFT code, r²SCAN relaxation (12 atoms, 196 k-points, spin-polarised, 4 steps): 16 s on 16 vCPUs (AMD EPYC).", "Our DFT code, r²SCAN single point with band energies (12 atoms, 648 k-points, bands at 126 k-points, spin-polarised): 27 s on 16 vCPUs (Intel Xeon).", "Our DFT code, r²SCAN single point with density of states (12 atoms, 128 k-points, 1,024-point k-mesh for the density of states, spin-polarised): 49 s on 16 vCPUs (Intel Xeon).", "Our DFT code, r²SCAN+SOC single point with density of states (12 atoms, 128 k-points, 1,024-point k-mesh for the density of states): 47 s on 16 vCPUs (AMD EPYC).", "Together these used 2.2 vCPU-hours."]}}